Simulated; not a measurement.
{"formula": "Sr2Fe3O3Se2", "space_group": "Pbam", "property": "a calculation that gave no result", "of": {"calculation": "the dielectric response"}, "method": {"name": "the dielectric response, for the crystal as relaxed in r²SCAN", "program": "dft"}, "notes": ["Perturbation theory here doesn't take r²SCAN with spin. So this calculation moves atoms for the vibrations and the Born charges, and takes the electronic permittivity from HSE06, or failing that from PBEsol. It also repeats the whole in PBEsol, for comparison.", "The remaining notes are on the crystal's structure and ground state.", "r²SCAN can choose the wrong magnetic order, or give one to a crystal that really has none.", "r²SCAN puts the magnetic metals Cr, Fe and Co too low in energy beside many of their compounds, so this crystal's energy above the hull may be too high."], "caution": "The crystal's structure or ground state is in some doubt; see the notes after the results.", "structure": {"cell": {"a": 7.81, "b": 10.266, "c": 3.947}, "sites": [["Sr", "4g", 0.0914, 0.3493, 0], ["Fe", "2a", 0, 0, 0], ["Fe", "4h", 0.2435, 0.5868, 0.5], ["O", "2d", 0, 0.5, 0.5], ["O", "4g", 0.2329, 0.0824, 0], ["Se", "4h", 0.0988, 0.8348, 0.5]], "relaxed_in": "r²SCAN", "starting_structure": "a calculated one from the Open Quantum Materials Database"}, "ground_state": {"method": "r²SCAN", "program": "dft", "energy_above_hull_meV_per_atom": 101, "magnetic_order": "antiferromagnetic"}, "notes_on_the_results": {"notes": ["It was stopped before it finished.", "The remaining notes are on the crystal's structure and ground state.", "In its magnetic order, a distortion shifts atoms by up to 0.04 Å, which is averaged out in the structure that is given.", "Without a U, the gap in r²SCAN of a compound with moments on an open d shell can be several times too narrow."]}, "run_times": {"this_calculation": ["r²SCAN finite-difference Γ-point phonons with their ground state, unfinished (40 atoms, 32 k-points, spin-polarised): 5.0 h on 16 vCPUs (AMD EPYC)."]}}